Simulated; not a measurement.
{"formula": "CaFe4(PO4)4", "space_group": "P-1", "property": "magnetic ground state among collinear orders", "method": {"name": "r²SCAN+U (U = 2.5 eV on Fe)", "program": "dft", "known_error": "On oxides and halides with a U in our tests, it told rightly whether a magnet has a net moment or is an antiferromagnet in 158 of 184, missed measured ordered moments by 0.3 μB on average, and gave an order to 10 of 11 that really have none. Its competing phases and elements may have used any of our builds. Put on one zero, their energies agreed within 0.13 meV per atom in nine of ten, but about one magnetic run in fifty ended in another state."}, "notes": ["The moments are spins alone, and a site's is that within a sphere whose radius is about 0.4 of its atom's shortest bond.", "A label such as Fe1 counts that element's sites, in the structure's order.", "In our tests on oxides, the gap in r²SCAN with a U missed measured ones by 0.5 eV on average, and was about as often too wide as too narrow."], "caution": "Some of these results are doubtful; see the notes after them.", "values": {"magnetic_order": "antiferromagnetic", "kind_of_order_is_decided_in_this_method": true, "net_moment_μB_per_formula_unit": 0.0, "site_moments_μB": {"Fe1": [3.89, -3.89], "Fe2": [3.34, -3.34], "O3": [0.04, -0.04], "O4": [0.1, -0.1], "O2": [0.12, -0.12], "O5": [0.03, -0.03], "O8": [0.1, -0.1], "O6": [0.05, -0.05], "O7": [0.04, -0.04]}, "list_of_orders": [{"order": "the ground state's order (spins opposed in none of the Fe2–Fe2 pairs at 3.19 Å, all of the Fe1–Fe1 pairs at 3.47 Å, half of the Fe1–Fe2 pairs at 4.58 Å and none at 4.95 Å)", "energy_meV_per_magnetic_atom": -14.0}, {"order": "spins opposed in all of the Fe2–Fe2 pairs at 3.19 Å, all of the Fe1–Fe1 pairs at 3.47 Å, none of the Fe1–Fe2 pairs at 4.58 Å and all at 4.95 Å", "energy_meV_per_magnetic_atom": -12.8}, {"order": "spins opposed in none of the Fe2–Fe2 pairs at 3.19 Å, all of the Fe1–Fe1 pairs at 3.47 Å, half of the Fe1–Fe2 pairs at 4.58 Å and half at 4.95 Å", "energy_meV_per_magnetic_atom": -12.7}, {"order": "parallel spins", "energy_meV_per_magnetic_atom": 0}]}, "structure": {"cell": {"a": 5.398, "b": 7.743, "c": 8.493, "alpha": 81.75, "beta": 88.9, "gamma": 74.87}, "sites": [["Ca", "1a", 0, 0, 0], ["Fe", "2i", 0.1346, 0.2783, 0.4708], ["Fe", "2i", 0.4293, 0.3232, 0.9602], ["P", "2i", 0.1369, 0.6473, 0.201], ["P", "2i", 0.295, 0.8596, 0.6846], ["O", "2i", 0.0643, 0.5711, 0.3702], ["O", "2i", 0.0835, 0.757, 0.6845], ["O", "2i", 0.1101, 0.275, 0.9029], ["O", "2i", 0.1873, 0.0559, 0.6081], ["O", "2i", 0.2677, 0.8012, 0.198], ["O", "2i", 0.3292, 0.5018, 0.1247], ["O", "2i", 0.3574, 0.8613, 0.8602], ["O", "2i", 0.4753, 0.2392, 0.4044]], "relaxed_in": "r²SCAN+U (U = 2.5 eV on Fe)", "starting_structure": "a calculated one from the Materials Project"}, "ground_state": {"method": "r²SCAN+U", "program": "dft", "energy_above_hull_meV_per_atom": 71}, "notes_on_the_results": {"notes": ["By their coarse meshes of k-points, the list's energies can be several meV off.", "The crystal's relaxation began in space group P1 with 25 atoms in the primitive cell, and ended within 0.03 Å of the higher symmetry of space group P-1.", "Spins are parallel out to 3.19 Å, and opposed in all of the Fe1–Fe1 pairs at 3.46 Å and in all of the Fe1–Fe2 pairs at 4.57 Å.", "This is the lowest state found from 49 collinear starts. The list's distances and energies, per Fe, are from rougher runs with fewer k-points, on one structure close to the final one. With the two compared states relaxed and with the full k-points, this state lies 13.9 meV per Fe below parallel spins. The list leaves out further states, from −10.8 up.", "The electrons with a U may settle in several states, and this is the lowest that a search found in this cell."]}}